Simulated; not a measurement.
{"formula": "Na3Ca2TaO6", "space_group": "Fddd", "property": "lattice thermal conductivity", "of": {"temperature_K": 300}, "method": {"name": "the phonons' Boltzmann equation with three-phonon, four-phonon and isotope scattering, and wave-like tunnelling between branches, on forces from r²SCAN", "program": "The DFT code, phono3py 4.13 and FourPhonon 1.3, with our own scripts for the force constants", "known_error": "In our test of r²SCAN near 300 K on 44 crystals that are bonded in three dimensions, it lay typically 13% above single crystals' measured values and 50% above polycrystals', and one in ten was off by a factor of 2."}, "notes": ["The conductivity is a mean over directions, for the perfect lattice as it is at 0 K, whether or not that survives to this temperature.", "The force constants were fitted to the forces in 58 randomly displaced supercells, with Born charges found by perturbation theory with r²SCAN.", "The strongest bonds set the cubic forces' share, which says little of a loosely held atom.", "The carriers' medians are weighted by the heat that each mode carries, and that of the free path needn't be the product of the other two. These medians follow whichever modes still carry the heat, so more scattering can raise them.", "Branches are counted from the lowest at each wavevector.", "The phonons' mesh has 300 wavevectors, and a listed mode's share of the heat is that of all its equivalent wavevectors together. The modes nearest Γ also stand for the longer waves that the mesh misses, so their shares, and those of the lowest frequencies, depend on the mesh.", "Tunnelling between branches is in the conductivity, and is left out of the shares of the heat and of the medians.", "An element's sites are numbered in the order in which the structure lists them.", "Wavevectors q are in the reciprocal axes of the conventional cell.", "The values leave out spin–orbit coupling.", "The remaining notes are on the crystal's structure and ground state.", "In a wide-gap oxide of Ti, V, Nb, Ta, Mo or W, the gap in r²SCAN is typically 0 to 15% below the measured edge of absorption, by our tests."], "structure": {"origin_choice": 2, "cell": {"a": 6.573, "b": 9.459, "c": 19.596}, "sites": [["Na", "8a", 0.125, 0.125, 0.125], ["Na", "16g", 0.125, 0.125, 0.2885], ["Ca", "16g", 0.125, 0.125, 0.4556], ["Ta", "8b", 0.125, 0.125, 0.625], ["O", "16f", 0.125, 0.4125, 0.125], ["O", "32h", 0.0907, 0.3712, 0.8014]], "relaxed_in": "r²SCAN", "starting_structure": "a measured one from the Crystallography Open Database"}, "values": {"conductivity_W_per_m_K": 4.5, "conductivity_by_axis_W_per_m_K": {"a": 4.6, "b": 4.5, "c": 4.4}, "isotopically_pure_conductivity_W_per_m_K": 4.5, "conductivity_in_100_nm_grains_W_per_m_K": 3.0, "conductivity_by_axis_within_one_100_nm_grain_W_per_m_K": {"a": 3.3, "b": 3.0, "c": 2.7}, "frequency_below_which_heat_is_carried_in_100_nm_grains_cm-1": {"50%": 78, "90%": 236}, "percent_of_heat_by_the_lowest_three_branches_in_100_nm_grains": 61, "lattice_thermal_diffusivity_mm2_per_s": 1.7, "isochoric_heat_capacity_MJ_per_m3_K": 2.66, "heat_carriers": {"median_free_path_nm": 44, "median_speed_km_per_s": 3.5, "median_lifetime_ps": 12, "percent_of_heat_capacity_that_carries_half_the_heat": 0.46}, "frequency_below_which_heat_is_carried_cm-1": {"50%": 64, "90%": 174}, "percent_of_heat_by_frequency_cm-1": {"0 to 50": 35, "50 to 100": 45, "100 to 150": 8, "150 to 200": 4, "200 to 250": 3, "250 to 300": 1, "over 300": 4}, "percent_of_heat_by_branch": {"1": 17, "2": 34, "3": 22, "4": 5, "5": 4, "6": 1, "7 to 72": 16}, "modes_that_carry_the_most_heat": [{"branch": 3, "at": "q = (0, 0, 1/3)", "equivalent_wavevectors": 2, "frequency_cm-1": 38, "speed_km_per_s": 6.5, "lifetime_ps": 47, "percent_of_heat": 5.1}, {"branch": 2, "at": "q = (0, 1/5, 0)", "equivalent_wavevectors": 2, "frequency_cm-1": 27, "speed_km_per_s": 3.8, "lifetime_ps": 80, "percent_of_heat": 4.0}, {"branch": 2, "at": "q = (0, 0, 1/3)", "equivalent_wavevectors": 2, "frequency_cm-1": 21, "speed_km_per_s": 3.7, "lifetime_ps": 110, "percent_of_heat": 3.9}, {"branch": 2, "at": "q = (1/5, 0, 1/3)", "equivalent_wavevectors": 4, "frequency_cm-1": 44, "speed_km_per_s": 3.7, "lifetime_ps": 32, "percent_of_heat": 3.6}, {"branch": 1, "at": "q = (0, 1/5, 0)", "equivalent_wavevectors": 2, "frequency_cm-1": 26, "speed_km_per_s": 3.6, "lifetime_ps": 72, "percent_of_heat": 3.4}, {"branch": 2, "at": "q = (1/5, 0, 0)", "equivalent_wavevectors": 2, "frequency_cm-1": 39, "speed_km_per_s": 3.8, "lifetime_ps": 38, "percent_of_heat": 3.0}, {"branch": 3, "at": "q = (0, 1/5, 1/3)", "equivalent_wavevectors": 4, "frequency_cm-1": 55, "speed_km_per_s": 5.9, "lifetime_ps": 14, "percent_of_heat": 2.9}, {"branch": 3, "at": "q = (1/5, 1/5, 1/3)", "equivalent_wavevectors": 8, "frequency_cm-1": 78, "speed_km_per_s": 5.1, "lifetime_ps": 8.5, "percent_of_heat": 2.9}], "heat_capacity_weighted_anharmonic_linewidth_percent_of_frequency": 2.1, "cubic_forces_at_classical_thermal_displacements_percent_of_harmonic": 17, "four_phonon_percent_of_heat_carrying_phonons_scattering": 9, "tunnelling_percent_of_conductivity": 9}, "ground_state": {"method": "r²SCAN", "program": "dft", "energy_above_hull_meV_per_atom": 0, "magnetic_order": "none"}, "notes_on_the_results": {"notes": ["The conductivity would be 13% higher without four-phonon scattering, and 3% higher in the relaxation-time approximation.", "Our own correction for the longest sound waves, which phono3py's mesh samples poorly, gives 15% of the conductivity.", "The grains' walls are taken to scatter every phonon. The conductivity in grains includes 0.41 W/(m K) of tunnelling, which was calculated again with the walls' scattering added to the modes' widths. The values by axis within one grain include tunnelling.", "Tunnelling isn't calculated again for the mean values without four-phonon scattering and with one isotope of each element, but is held at 0.41 W/(m K).", "By the fitted force constants, the lowest optical mode at Γ is 85 cm⁻¹, moving the atoms mostly along a, with 66% of its kinetic energy on Ta, 16% on O and 13% on Na; and the lowest mode of the waves that double the cell, at the zone-boundary point q = (0, 0, 1), is 52 cm⁻¹, moving the atoms mostly along a, with 50% of its kinetic energy on Ta, 21% on O (13% on O2), 15% on Na (10% on Na2) and 14% on Ca. A mode can be low because its atoms are heavy, so these shares needn't show which atom is held most loosely.", "A separate calculation of its harmonic spectrum, by frozen waves, found no imaginary mode at its own wavevectors."]}, "run_times": {"this_property": ["Drawing of randomly displaced supercells: 3 s on 4 vCPUs (AMD EPYC).", "r²SCAN single point, 58 runs: from 9 s (72 atoms, 4 k-points) to 39 s (120 atoms, 6 k-points) on 16 vCPUs, summing to 19 min.", "r²SCAN single point, 4 runs: from 20 s (72 atoms, 3 k-points) to 27 s (96 atoms, 2 k-points) on 4 vCPUs (AMD EPYC), summing to 93 s.", "r²SCAN DFPT permittivity and Born charges with their ground state (24 atoms, 32 k-points, further k-points of its own for the field's response): 21 s on 16 vCPUs (AMD EPYC).", "phono3py and FourPhonon, phonon Boltzmann transport with three-phonon scattering and randomly sampled four-phonon processes, after a fit of force constants to given forces (24 atoms, 300 three-phonon q-points): 4.9 min on 16 vCPUs (Intel Xeon).", "Together these used 6.7 vCPU-hours."]}}